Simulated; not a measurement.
{"formula": "ZnSeO3·H2O", "space_group": "P2_1/c", "property": "refractive index and optical absorption", "method": {"name": "r²SCAN+rVV10 by independent particles, moved to HSE06's gap, without excitons, local fields, phonons or spin–orbit coupling", "program": "dft", "known_error": "In our tests on 54 crystals with direct gaps over 1.2 eV, it missed the refractive index measured below the gap by 3% on average, while Abbe numbers were about a quarter too high, and absorption near the edge was often only half the measured."}, "notes": ["Local fields would lower the index and the absorption most for light polarised perpendicular to its layers. In our tests on four layered semiconductors, that index less the one within the layers was 0.2 to 0.6 too high, so a large birefringence may be half the real one, and a small one many times too small or of the wrong sign.", "Coordinates of k are in the reciprocal axes of the conventional cell.", "The remaining notes are on the crystal's structure and ground state.", "The gap in r²SCAN+rVV10 is typically 20 to 30% too narrow, by our tests."], "structure": {"cell": {"a": 4.746, "b": 12.821, "c": 7.254, "beta": 128.81}, "sites": [["Zn", "4e", 0.197, 0.2318, 0.3811], ["H", "4e", 0.2701, 0.6088, 0.9535], ["H", "4e", 0.442, 0.627, 0.2183], ["Se", "4e", 0.3792, 0.598, 0.614], ["O", "4e", 0.0435, 0.6286, 0.6215], ["O", "4e", 0.2663, 0.1764, 0.6677], ["O", "4e", 0.2932, 0.6718, 0.3833], ["O", "4e", 0.4993, 0.1101, 0.3863]], "relaxed_in": "r²SCAN+rVV10", "starting_structure": "a calculated one from the Materials Project"}, "values": {"refractive_index_at_long_wavelengths": 1.8, "electronic_permittivity": 3.23, "refractive_index_at_589_nm": 1.82, "refractive_index_at_589_nm_by_polarisation": {"along b": 1.75, "at 59° from c": 1.84, "at 20° from a": 1.89}, "birefringence_at_long_wavelengths": 0.138, "birefringence_at_589_nm": 0.146, "abbe_number": 41, "onset_of_direct_absorption_at_1_per_μm_eV": 5.96, "onset_above_band_gap_eV": 0.06, "onset_of_direct_absorption_at_10_per_μm_eV": 6.16, "direct_absorption_at_589_nm_per_μm": 0, "efficiency_of_an_ideal_solar_cell_0.5_μm_thick_by_direct_absorption_percent": 0.0}, "ground_state": {"method": "r²SCAN+rVV10", "program": "dft", "energy_above_hull_meV_per_atom": 4, "magnetic_order": "none"}, "notes_on_the_results": {"notes": ["Every transition is moved up by 1.16 eV, which makes the least direct gap 5.93 eV, as in HSE06. The band gap in HSE06 is 5.90 eV, and without phonons nothing is absorbed between the two.", "The transition across r²SCAN+rVV10's least direct gap, at a point near k = (0.4, 0, −0.8), is weak: its Kane energy 2|p|²/m is 0.06 eV, as a mean over polarisations. The first transition at that point whose mean Kane energy is 1 eV or more lies 0.60 eV higher.", "Some polarisation reaches 1 per μm at 5.94 eV, and at 6.11 eV all of them do, a spread of 0.17 eV. The first polarisation lies nearly perpendicular to the ab plane and the last at 6° from a, 76° apart.", "Up to 13 eV, the mean ε₂, smoothed, has peaks of 3.6 at 7.8 eV, 2.9 at 9.9 eV and 2.8 at 12.1 eV.", "The onsets share the error of HSE06's gap. In our tests on crystals other than halides to which it gave 4 to 6 eV, HSE06 missed 14 measured band gaps by 0.4 eV on average, nearly always too narrow, and 28 edges of absorption by as much, either way."]}, "run_times": {"this_property": ["HSE06 single point with band energies (32 atoms, 16 k-points, bands at 7 k-points): 43 s on 16 vCPUs (AMD EPYC).", "r²SCAN+rVV10 single point with independent-particle optics, 2 runs (32 atoms, 56 k-points): 19 s (1 k-point for the optics, 54 empty bands) and 4.9 min (82 empty bands) on 16 vCPUs (AMD EPYC).", "Together these used 95 vCPU-minutes."]}}